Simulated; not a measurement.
{"formula": "LiZnAs", "space_group": "F-43m", "property": "Raman spectrum", "method": {"name": "harmonic modes at Γ, from force constants, Born charges and Raman tensors by perturbation theory in r²SCAN, with Placzek's formula for a powder's areas at 532 nm and 300 K, off resonance", "program": "The DFT code, with our own scripts for the modes, their symmetries and their areas", "known_error": "In our tests on 40 insulators, half of 110 measured Raman lines were met within 1.4%, and nine in ten within 7%; the line of largest area was the one that is measured strongest in 8 of 10 crystals (whose spectra we took from memory), and no efficiency was set against a measured one."}, "notes": ["Strongest means of largest area. Widths aren't calculated, and a narrow line may stand taller.", "Only a few kinds of bond are examined in naming a mode's motion, so it may also stretch others.", "Stability away from Γ wasn't calculated.", "The remaining notes are on the crystal's structure and ground state.", "The gap in r²SCAN is typically 20 to 30% too narrow, by our tests."], "caution": "Some of these results are doubtful; see the notes after them.", "structure": {"cell": {"a": 5.905}, "sites": [["Li", "4a", 0, 0, 0], ["Zn", "4b", 0.5, 0.5, 0.5], ["As", "4c", 0.25, 0.25, 0.25]], "relaxed_in": "r²SCAN", "starting_structure": "a calculated one from the Materials Project"}, "values": {"lines_allowed_by_symmetry": 2, "strongest_line_cm-1": 333, "strongest_line_percent_of_area": 85, "strongest_line_efficiency_1e-9_per_cm_per_sr": 2400, "total_efficiency_1e-9_per_cm_per_sr": 2800, "lines": [{"frequency_cm-1": 180, "symmetry": "T2", "area_percent_of_strongest": 18, "kinetic_energy_and_motion": "Zn 55%, As 45%; stretches Zn–As"}, {"frequency_cm-1": 333, "symmetry": "T2", "area_percent_of_strongest": 100, "kinetic_energy_and_motion": "Li 95%; stretches Li–As"}], "optical_modes_by_where_symmetry_allows_them": {"Raman and infrared": "2T2"}, "mean_electronic_permittivity": 10.23}, "ground_state": {"method": "r²SCAN", "program": "dft", "energy_above_hull_meV_per_atom": 0, "magnetic_order": "none"}, "notes_on_the_results": {"notes": ["With a least direct gap of only 1.22 eV in r²SCAN, the Raman strengths are rough, and in our test a gap of 1.2 eV gave ZnO the wrong strongest line. They grow fast as a gap narrows, so any error in the gap shows in them, and a laser of 2.33 eV that is near the real gap, or above it, gives other strengths, by resonance.", "Polar modes are given at their transverse frequencies, with only the Raman area that is scattered within about 15 cm⁻¹ of those. Their longitudinal and oblique waves scatter at other frequencies, up to 361 cm⁻¹, and are left out of the lines, the total and the shares.", "The remaining notes are on the crystal's structure and ground state.", "Learned potentials relaxed some other structures of this formula and put them higher, and DFT didn't calculate them, so one may still be lower."]}, "run_times": {"this_property": ["r²SCAN DFPT Γ-point phonons, permittivity and Born charges with their ground state (3 atoms, 432 k-points, 12×12×12 k-mesh for the density and further k-points of its own for the field's response): 18 s on 4 vCPUs (AMD EPYC).", "r²SCAN DFPT Raman tensors and χ⁽²⁾ with their ground state (3 atoms, 6×6×6 k-mesh, 13×13×13 k-mesh for the density and further k-points of its own for the field's response): 35 s on 16 vCPUs (AMD EPYC).", "Together these used 11 vCPU-minutes."]}}